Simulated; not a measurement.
{"formula": "Sr3PdAs2", "space_group": "Pnma", "property": "orbital make-up of the electronic states", "method": {"name": "r²SCAN+rVV10, with Löwdin's projections of the states", "program": "our DFT code", "known_error": "In our tests on 61 crystals, our DFT code and VASP agreed within 0.05 eV on a centre and 1 point on a share nine times in ten, but another choice of orbitals often changes a share by 10 to 60% of itself, and typically moves a centre by 0.1 eV, or by 0.3 for an early metal's d and 0.7 for a metal's p."}, "notes": ["Our DFT code projects the states on free atoms' orbitals, made orthogonal by Löwdin's method, and our own script averages over energy, so counts and shares are approximate.", "A shell's centre is the mean energy of the middle 80% of its filled states, over all its element's atoms, and its marks are the means around their 10% and 90% points. Its count includes its share of the bonds, so a formally empty shell has one too.", "Energies are from the valence-band top, and states are counted down to −12 eV, or −17 for As 4s and As 4p. A shell may have gaps between its marks, so its centre is a mean and needn't be a level. Weight in a distant band can pull a mark far out, and the centre too.", "The shares of the highest filled and the lowest empty state are means over any states that are degenerate with them. Those within 0.3 eV can differ, since a flatter band nearby can outweigh that state.", "The rest of the states lies in shells that aren't named, such as most elements' outer s, or in no orbital, as between the atoms. Most metals' empty p shells aren't projected on, so their neighbours' counts and shares take in part of that weight.", "The empty d shell of Sr is projected on for the shares, and not for the counts.", "The d shell of Sr is wide enough to take in part of the neighbours' states, so its weight in the filled states can be too high."], "caution": "The crystal's structure or ground state is in some doubt; see the notes after the results.", "values": {"filled_shells": {"Pd 4d": {"electrons_per_atom": 9.6, "centre_eV": -2.81, "lower_mark_eV": -3.7, "upper_mark_eV": -1.2}, "As 4s": {"electrons_per_atom": 1.8, "centre_eV": -10.3, "lower_mark_eV": -10.5, "upper_mark_eV": -8.7}, "As 4p": {"electrons_per_atom": 4.7, "centre_eV": -2.16, "lower_mark_eV": -3.7, "upper_mark_eV": -0.8}}, "shares_within_0.3_eV_of_the_valence_band_top_percent": {"As 4p": 46, "Pd 4d": 27, "Sr 4d": 23, "As 4s": 1, "the rest": 4}, "shares_within_0.3_eV_of_the_conduction_band_bottom_percent": {"Sr 4d": 56, "As 4p": 10, "Pd 4d": 5, "As 4s": 4, "the rest": 25}, "shares_of_the_highest_filled_state_percent": {"As 4p": 50, "Pd 4d": 26, "Sr 4d": 21, "the rest": 3}, "shares_of_the_lowest_empty_state_percent": {"Sr 4d": 38, "As 4s": 12, "As 4p": 9, "Pd 4d": 8, "the rest": 33}}, "structure": {"cell": {"a": 12.199, "b": 4.504, "c": 12.03}, "sites": [["Sr", "4c", 0.0544, 0.25, 0.1243], ["Sr", "4c", 0.2172, 0.25, 0.8047], ["Sr", "4c", 0.3813, 0.25, 0.0528], ["Pd", "4c", 0.1267, 0.25, 0.3674], ["As", "4c", 0.3059, 0.25, 0.4922], ["As", "4c", 0.4822, 0.25, 0.8109]], "relaxed_in": "r²SCAN+rVV10", "starting_structure": "a calculated one from the Alexandria database"}, "ground_state": {"method": "r²SCAN+rVV10", "program": "our DFT code", "energy_above_hull_meV_per_atom": 7, "magnetic_order": "none"}, "notes_on_the_results": {"notes": ["The remaining notes are on the crystal's structure and ground state.", "In r²SCAN+rVV10, a gap as narrow as this crystal's is often half the real one, or less."]}, "run_times": {"this_property": ["Our DFT code, r²SCAN+rVV10 single point with density of states, 2 runs (24 atoms, 63 k-points, 300-point k-mesh for the density of states): 57 to 62 s each on 16 vCPUs (AMD EPYC).", "Of these, the runs added for the analysis of the shells (methods run: r²SCAN+rVV10) used 17 vCPU-minutes.", "Of these, the runs added for the analysis of the band edges (methods run: r²SCAN+rVV10) used 15 vCPU-minutes.", "A calculation may also rest on runs that weren't added for it."]}}